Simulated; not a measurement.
{"formula": "Mn2P", "space_group": "P-62m", "property": "phonon-limited electrical resistivity", "method": {"name": "An attempt at harmonic phonons and their coupling to each spin's electrons by linear response in PBEsol, without spin–orbit coupling", "program": "dft", "known_error": "It leaves out magnons and disorder of the spins, and in our tests it gave 0.24 to 0.79 times the measured resistivities of seven magnets that are ordered at 300 K, and Fe's current a polarisation of 21%, against 77% measured in a film (arXiv:2412.20531)."}, "notes": ["It's in PBEsol since we don't run r²SCAN's linear response on magnets.", "The remaining notes are on the crystal's structure and ground state.", "A real form can lie above another if it is made at high pressure or temperature. DFT can also misrank two forms, as r²SCAN puts rutile above anatase, and hcp Co above bcc.", "r²SCAN can give a metal moments that are too large, or that the real one lacks, and can choose the wrong order.", "r²SCAN's large moments on Mn made several metals' volumes over 5% too large in our tests."], "caution": "Some of these results are doubtful; see the notes after them.", "structure": {"cell": {"a": 6.163, "c": 3.405}, "sites": [["Mn", "3f", 0.4068, 0, 0], ["Mn", "3g", 0.7437, 0, 0.5], ["P", "1a", 0, 0, 0], ["P", "2d", "1/3", "2/3", 0.5]], "relaxed_in": "r²SCAN", "starting_structure": "a measured one from the Crystallography Open Database"}, "values": {"resistivity_300K_microohm_cm": null}, "measured": ["The measured Néel temperature is 103 K, by resistivity and magnetic susceptibility, on a single crystal (Na et al., Chinese Physics Letters, 2020)."], "ground_state": {"method": "r²SCAN", "program": "dft", "energy_above_hull_meV_per_atom": 13, "magnetic_order": "ferrimagnetic", "kind_of_order_is_decided_in_this_method": false}, "notes_on_the_results": {"notes": ["No value is given. PBEsol loses or turns 53% of its moments, so the response would be of another state than the ground state's. Either state may be the real one.", "In PBEsol it has an imaginary harmonic phonon, of 3.2i meV at q = (0, 0, 0.33) in the reciprocal axes of the cell that is given. In this magnetic order the crystal may distort, or be held by its atoms' own motion, or the functional may be wrong. A mode this small can also come from too few k-points. In that phonon, Mn has 64% of the atoms' mean square displacement and P 36%. That displacement is 51% along c and 49% in the plane of a and b. Of the mean square motion between Mn and its nearest neighbours (P and Mn), 20% is along the bonds and the rest across them. The run stops at the first phonon past about 2.5i meV, so any that it hadn't reached may be more strongly imaginary.", "The run wasn't on the structure given, but on the one to which it relaxes again in PBEsol.", "The remaining notes are on the crystal's structure and ground state.", "The crystal lies 13 meV per atom above another structure of this formula, one built by analogy with a form of V₂P, in space group Pnma.", "The magnetic order is undecided, since the lowest states are too close to rank with confidence.", "A non-collinear magnetic order, of which none was calculated, is likely to be lower.", "In its magnetic order, a distortion shifts atoms by up to 0.10 Å, which is averaged out in the structure that is given."]}, "run_times": {"this_property": ["PBEsol single point (9 atoms, 105 k-points, spin-polarised): 10 s on 4 vCPUs (AMD EPYC).", "PBEsol relaxation, 3 runs (9 atoms, spin-polarised): from 15 s (336 k-points, 10 steps) to 30 s (960 k-points, 2 steps) on 16 vCPUs (AMD EPYC), summing to 63 s.", "PBEsol DFPT electron–phonon coupling with its ground state and Boltzmann resistivity, stopped early after an imaginary phonon (9 atoms, 324 k-points, 12-point q-mesh, spin-polarised): 8.4 min on 60 vCPUs (Intel Xeon).", "Together these used 8.7 vCPU-hours."]}}